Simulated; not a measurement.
{"formula": "MnAu6In2", "space_group": "P4_2/mnm", "property": "relaxed structure and formation energy", "method": {"name": "r²SCAN", "program": "dft", "known_error": "On magnetic metals in our tests, it missed measured formation enthalpies by 0.08 eV per atom and volumes by 2% on average. Its competing phases and elements may have used any of our builds. Put on one zero, their energies agreed within 0.13 meV per atom in nine of ten, but about one magnetic run in fifty ended in another state."}, "notes": ["A learned potential took the relaxation's first steps, and DFT finished it. No distortion of lower symmetry was looked for, except any that an order of spins or orbitals brings, so the crystal may be unstable against one.", "The values with spin–orbit coupling rest on a further run, with no atom moved and the spins started along c. All the others leave it out.", "The hull is built from a list of measured and predicted phases of these elements, in the same method. Most of those were relaxed by a learned potential and then loosely by DFT, which in a few left the potential's cell as it was.", "In our tests the cohesive energies of 22 transition metals missed by 0.4 eV per atom on average, and a compound carries its elements' errors in proportion.", "The states at the Fermi level are averaged over about 0.1 eV.", "A label such as Au1 counts that element's sites, in the structure's order.", "The formation energy is relative to antiferromagnetic δ-Mn (lower in r²SCAN than its usual form), fcc Au and tetragonal In.", "Our list of phases has no other structure of this formula, so none was compared.", "r²SCAN can give a metal moments that are too large, or that the real one lacks, and can choose the wrong order."], "caution": "Some of these results are doubtful; see the notes after them.", "structure": {"cell": {"a": 8.709, "c": 4.299}, "sites": [["Mn", "2a", 0, 0, 0], ["Au", "4f", 0.3539, 0.3539, 0], ["Au", "8i", 0.0117, 0.3276, 0], ["In", "4g", 0.3169, 0.6831, 0]], "relaxed_in": "r²SCAN", "before_relaxation": {"source": "a calculated one from the Alexandria database", "space_group": "P4_2/mnm", "cell": {"a": 8.958, "c": 4.166}, "sites": [["Mn", "2a", 0, 0, 0], ["Au", "4f", 0.3523, 0.3523, 0], ["Au", "8i", 0.0052, 0.3286, 0], ["In", "4g", 0.3211, 0.6789, 0]]}}, "values": {"formation_energy_eV_per_atom": -0.169, "energy_above_hull_meV_per_atom": 66, "cohesive_energy_eV_per_atom": 3.34, "band_gap_eV": 0.0, "states_at_fermi_level_per_eV_per_atom": 0.33, "unenhanced_sommerfeld_coefficient_mJ_per_K2_per_mol_of_atoms": 0.78, "density_g_per_cm3": 14.93, "volume_Å3_per_atom": 18.12, "magnetic_order": "antiferromagnetic", "kind_of_order_is_decided_in_this_method": true, "net_moment_μB_per_formula_unit": 0.0, "formation_energy_with_spin_orbit_eV_per_atom": -0.171, "band_gap_with_spin_orbit_eV": 0.0, "states_at_fermi_level_with_spin_orbit_per_eV_per_atom": 0.34, "dimensions_of_bonding": 3, "is_polar": false, "nearest_neighbours_Å": {"Mn–Au": 2.8, "Au–In": 2.86}, "neighbours": {"Mn": "8 Au (4 at 2.80 and 4 at 2.86 Å) and 4 In at 3.12 Å [cuboctahedron]", "Au1": "2 Mn at 2.80 Å, 4 In (2 at 2.89 and 2 at 3.01 Å) and 6 Au (2 at 2.99 and 4 at 3.00 Å) [cuboctahedron]", "Au2": "1 Mn at 2.86 Å, 3 In (1 at 2.86 and 2 at 2.90 Å) and 8 Au at 2.99 to 3.02 Å [cuboctahedron]", "In": "10 Au at 2.86 to 3.01 Å and 2 Mn at 3.12 Å [cuboctahedron]"}, "lowest_mixture_of_other_formulas": [{"formula": "MnAu4", "space_group": "I4/m", "share_of_atoms": 0.556, "formation_energy_eV_per_atom": -0.199, "structure_is_from": "the Materials Project"}, {"formula": "AuIn", "space_group": "Cmcm", "share_of_atoms": 0.444, "formation_energy_eV_per_atom": -0.28, "structure_is_from": "our own calculations"}], "energy_above_that_mixture_meV_per_atom": 66}, "notes_on_the_results": {"notes": ["In its magnetic order, a distortion strains the crystal by up to 1.0%, which is averaged out in the structure that is given."]}, "run_times": {"relaxation_and_ground_state": ["The learned potential PET-OMat, first guess at the structure, which DFT may not use (18 atoms): 7 s on 4 vCPUs (Intel Xeon).", "r²SCAN single point, 3 runs (18 atoms, spin-polarised): from 27 s (32 k-points) to 34 s (96 k-points, light settings) on 4 vCPUs (Intel Xeon), summing to 93 s.", "r²SCAN single point, 6 runs (spin-polarised): from 9 s (18 atoms, 108 k-points, light settings) to 44 s (36 atoms, 128 k-points) on 16 vCPUs (Intel Xeon), summing to 2.9 min.", "r²SCAN relaxation, 4 runs (spin-polarised): from 24 s (18 atoms, 108 k-points, 5 steps) to 2.2 min (36 atoms, 128 k-points, 5 steps) on 16 vCPUs (Intel Xeon), summing to 4.8 min.", "r²SCAN single point with band energies (36 atoms, 128 k-points, bands at 74 k-points, spin-polarised): 2.1 min on 16 vCPUs (Intel Xeon).", "r²SCAN single point with density of states (36 atoms, 32 k-points, 256-point k-mesh for the density of states, spin-polarised): 54 s on 16 vCPUs (Intel Xeon).", "r²SCAN+SOC single point with density of states (36 atoms, 32 k-points, 256-point k-mesh for the density of states): 6.6 min on 16 vCPUs (Intel Xeon).", "Together these used 4.7 vCPU-hours."]}}